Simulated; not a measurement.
{"formula": "Zr3Ni4Ge4", "space_group": "Immm", "property": "phonon-limited electrical resistivity", "method": {"name": "Harmonic phonons and their coupling to the electrons by linear response in r²SCAN, without spin–orbit coupling, and then the Boltzmann equation, whose result our own script scales to the converged plasma energy", "program": "dft", "known_error": "In our tests it gave 0.35 to 1.6 times the measured resistivities of 37 compounds, and typically 0.85 times."}, "notes": ["The mesh of phonons stands for a supercell 12 Å wide. The electrons' smearing of 0.4 eV, with which the phonons were calculated, can hide a weak charge-density wave. For the sums over the Fermi surface, the phonons and their coupling were interpolated onto a much denser mesh.", "The resistivity that is given without an axis is the inverse of the conductivity's mean over directions, the mean free path is a mean too, and the plasma energy a root mean square.", "In our tests on 20 superconductors, λ in r²SCAN was typically 1.5 times the value inferred from experiment."], "caution": "Some of these results are doubtful; see the notes after them.", "values": {"resistivity_300K_microohm_cm": 45, "resistivity_by_axis_300K_microohm_cm": {"a": 28, "b": 38, "c": 210}, "resistivity_rise_300K_percent_per_K": 0.37, "resistivity_77K_microohm_cm": 6.5, "resistivity_of_8nm_wire_along_best_of_three_axes_300K_microohm_cm": 60, "current_weighted_mean_free_path_300K_nm": 16, "drude_lifetime_300K_fs": 33, "electronic_thermal_conductivity_by_wiedemann_franz_300K_W_per_m_K": 16, "plasma_energy_eV": 1.8, "plasma_energy_by_axis_eV": {"a": 2.3, "b": 1.9, "c": 0.95}, "root_mean_square_fermi_speed_1e6_m_per_s": 0.25, "states_of_both_spins_at_fermi_level_per_eV_per_atom": 0.3, "electron_phonon_coupling_lambda": 0.21, "transport_electron_phonon_coupling": 0.16, "phonon_energy_below_which_half_of_the_transport_coupling_lies_meV": 19, "phonon_energy_below_which_half_of_the_resistivity_at_77K_lies_meV": 16}, "structure": {"cell": {"a": 3.919, "b": 6.5, "c": 12.927}, "sites": [["Zr", "2a", 0, 0, 0], ["Zr", "4j", 0.5, 0, 0.3719], ["Ni", "8l", 0, 0.3009, 0.3226], ["Ge", "4h", 0, 0.1993, 0.5], ["Ge", "4i", 0, 0, 0.2133]], "relaxed_in": "r²SCAN", "starting_structure": "a calculated one from the Materials Cloud three-dimensional crystals database, as copied in the data set Massive Atomic Diversity"}, "ground_state": {"method": "r²SCAN", "program": "dft", "energy_above_hull_meV_per_atom": 0, "magnetic_order": "none"}, "notes_on_the_results": {"notes": ["The ground state is a semimetal, whose bands overlap by under 0.5 eV, so the values depend strongly on where the functional puts the bands' edges. Two such crystals that we compared with measurements got only about a third of their measured resistivities.", "In μΩ cm, the resistivity is 1207 times the transport coupling, λ_tr, over the square of the plasma energy in eV, times 0.95 for how fully 300 K excites the phonons, and times 0.81 for the rest: the current favours the states that scatter least, and the bands change within kT of the Fermi level. The rise with temperature and the value at 77 K are by Ziman's formula, which at 77 K lay 10 to 80% above the full Boltzmann equation in our tests.", "The wire is a square one along a, the best of three directions at right angles, whose walls scatter every electron diffusely. Wires in other directions may differ: in our two tests on cubic metals, they gave up to 7% more in NiAl, and about twice as much in ReO₃.", "The mean free path isn't scaled to the converged plasma energy, and its convergence with the mesh for the Fermi surface wasn't checked. With an eighth of the points on the mesh for the Fermi surface, the resistivity comes out 3% lower, and changes by up to 4% along single directions, and the wire's differs by 1%. The full mesh's density of states is within 3% of the converged one. The phonons' own mesh wasn't refined. The phonons were calculated directly at none of the wavevectors that would double the primitive cell, so an instability there could be missed."]}, "run_times": {"this_property": ["r²SCAN single point, 2 runs (11 atoms): 7 s (72 k-points) and 24 s (512 k-points) on 4 vCPUs (AMD EPYC).", "r²SCAN relaxation (11 atoms, 240 k-points, 3 steps): 5 s on 16 vCPUs (AMD EPYC).", "r²SCAN DFPT electron–phonon coupling with its ground state, Boltzmann resistivity and Eliashberg equations (11 atoms, 243 k-points, 9-point q-mesh, 4,608-point fine k- and q-mesh): 35 min on 60 vCPUs (AMD EPYC).", "Together these used 35 vCPU-hours."]}}